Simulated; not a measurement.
{"formula": "Zr2Ni3Al5", "space_group": "Cmc2_1", "property": "plasma frequency and Fermi velocity", "method": {"name": "r²SCAN", "program": "The DFT code and BoltzTraP2 26.3.1", "known_error": "In our tests on 28 metals, its plasma frequencies missed the measured ones by 13% in the median and were mostly too high, most of all in the magnets Fe and FeSn, at 1.7 and 2.6 times the measured."}, "notes": ["BoltzTraP2 interpolated the bands from 864 irreducible k-points. The sums over the Fermi surface are at 300 K, without spin–orbit coupling. The plasma frequency is Drude's, unscreened. All electrons are taken to have one mean free path λ, which isn't calculated. Correlations that make electrons heavier are left out."], "values": {"plasma_frequency_eV": 3.1, "rms_fermi_velocity_1e5_m_per_s": 3.79, "resistivity_times_mean_free_path_1e-16_ohm_m2": 20.3, "lowest_plasma_frequency_eV": 1.44, "highest_plasma_frequency_eV": 4.57, "resistivity_times_mean_free_path_along_best_axis_1e-16_ohm_m2": 9.77, "resistivity_times_mean_free_path_along_worst_axis_1e-16_ohm_m2": 79.7}, "structure": {"cell": {"a": 4.007, "b": 23.742, "c": 6.35}, "sites": [["Zr", "4a", 0, 0.0221, 0], ["Zr", "4a", 0, 0.3271, 0.0381], ["Ni", "4a", 0, 0.1081, 0.7481], ["Ni", "4a", 0, 0.2737, 0.5499], ["Ni", "4a", 0, 0.4525, 0.7772], ["Al", "4a", 0, 0.0974, 0.3643], ["Al", "4a", 0, 0.2077, 0.8415], ["Al", "4a", 0, 0.2126, 0.251], ["Al", "4a", 0, 0.3748, 0.5153], ["Al", "4a", 0, 0.4466, 0.1667]], "relaxed_in": "r²SCAN", "starting_structure": "a calculated one from the Alexandria database"}, "ground_state": {"method": "r²SCAN", "program": "dft", "energy_above_hull_meV_per_atom": 42, "magnetic_order": "none"}, "notes_on_the_results": {"notes": ["The plasma frequency is 4.57 eV along a, 2.43 along c and 1.44 along b, with a root mean square of 3.10. On their own k-mesh, these sums have 0.39 states per eV and atom at the Fermi level.", "The resistivity times λ is 9.77 × 10⁻¹⁶ Ω m² along a, 30.2 along c and 79.7 along b, with a harmonic mean of 20.3."]}, "run_times": {"this_property": ["r²SCAN single point with band energies, 8 runs (20 atoms, 144 k-points): from 21 s (bands at 62 k-points) to 70 s (bands at 320 k-points) on 16 vCPUs (AMD EPYC), summing to 7.2 min.", "BoltzTraP2, band interpolation and Boltzmann transport, 4 runs (20 atoms, 10 bands): from 3 s (170 irreducible k-points) to 6 s (864 irreducible k-points) on 4 vCPUs (AMD EPYC), summing to 17 s.", "Together these used 1.9 vCPU-hours."]}}